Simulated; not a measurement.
{"formula": "Rh2VO6", "space_group": "P321", "property": "Bader charges", "method": {"name": "r²SCAN, with Bader's analysis of the density", "program": "our DFT code", "known_error": "In our tests on over 100 crystals, our DFT code's and VASP's mean charges of an element differed by 0.01 e in the median, and by about 0.3 e at most, in perchlorates, where our DFT code's match a calculation with all the electrons."}, "notes": ["A Bader charge is not an oxidation state: in a salt it's usually smaller, and in an alloy it also counts how the atoms share the space.", "Our own script averages the atoms' charges, and gives any maximum of the density on a bond between two like atoms of a non-metal or metalloid to those atoms.", "Electrons between the atoms, as in an electride, count as an atom's unless the density has a maximum there.", "The remaining notes are on the crystal's structure and ground state.", "Without a U, r²SCAN can turn an insulating oxide or halide with moments into a metal.", "r²SCAN can give a metal moments that are too large, or that the real one lacks, and can choose the wrong order."], "values": {"mean_charges_e": {"Rh": 1.62, "V": 2.31, "O": -0.92}, "mean_basin_volumes_Å3": {"Rh": 11.0, "V": 6.2, "O": 10.3}}, "structure": {"cell": {"a": 8.446, "c": 4.373}, "sites": [["Rh", "3e", 0.3469, 0, 0], ["Rh", "3f", 0.678, 0, 0.5], ["V", "1a", 0, 0, 0], ["V", "2d", "1/3", "2/3", 0.5031], ["O", "6g", 0.1009, 0.2134, 0.2348], ["O", "6g", 0.1212, 0.5731, 0.2505], ["O", "6g", 0.2183, 0.4553, 0.7309]], "relaxed_in": "r²SCAN", "starting_structure": "a calculated one from the Alexandria database"}, "ground_state": {"method": "r²SCAN", "program": "our DFT code", "energy_above_hull_meV_per_atom": 44, "magnetic_order": "ferrimagnetic"}, "notes_on_the_results": {"notes": ["The remaining notes are on the crystal's structure and ground state.", "The ground state's Fermi level lies about 0.3 eV below a gap of about 0.5 eV, with 3 holes between them for every 27 atoms."]}, "run_times": {"this_property": ["Our DFT code, r²SCAN single point with Bader charges (27 atoms, 360 k-points, spin-polarised): 67 s on 16 vCPUs (AMD EPYC)."]}}